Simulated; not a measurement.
{"formula": "Hf2MoRu", "space_group": "P4/mmm", "property": "optical response and colour of a metal", "method": {"name": "r²SCAN", "program": "dft", "known_error": "In our tests on 21 metals, its reflectance near 633 nm missed the measured one by 4 percentage points in the median, but by 19 to 28 in copper, TiN and AuAl₂, and in an earlier test by 38 in VN."}, "notes": ["The spectrum is that of independent particles, without local fields or spin–orbit coupling. The free electrons' damping isn't calculated, but taken as 0.1 eV. The transitions between bands are smeared by 0.1 eV, and their lifetimes, which would smooth peaks and dips, are left out.", "A reflectance is a flat surface's at normal incidence, and the colour is that of its mirror reflection in daylight. They and ε are means over polarisations. The film is free-standing and has that mean ε, and the sunlight is AM1.5G. The sphere is far smaller than the wavelength, and a value for a range is a mean over photon energy. The dip is the lowest clear local minimum from 390 to 750 nm, and its place is only rough.", "The lowest plasmon is taken as the first energy at which ε₁ rises through zero with an ε₂ under 2, or under 5 if that zero is sharp. The strongest peak of energy loss can lie far higher. Over 8 eV ε₁ often grazes zero, so the plasmon can be many eV wide, and another zero could have counted. Its energy hasn't been tested against measurement."], "structure": {"cell": {"a": 3.249, "c": 6.626}, "sites": [["Hf", "2g", 0, 0, 0.2557], ["Mo", "1c", 0.5, 0.5, 0], ["Ru", "1d", 0.5, 0.5, 0.5]], "relaxed_in": "r²SCAN", "starting_structure": "a calculated one from the Alexandria database"}, "values": {"unscreened_plasma_energy_of_free_electrons_eV": 6.43, "least_unscreened_plasma_energy_over_polarisations_eV": 5.96, "polarisation_of_plasmon_and_onset": "across c", "lowest_plasmon_eV": 15.32, "interband_onset_eV": null, "reflectance_percent": {"450 nm": 44, "550 nm": 53, "633 nm": 59, "650 nm": 58}, "permittivity_at_633_nm": {"ε1": -3.2, "ε2": 21}, "dip_in_reflectance": {"wavelength_nm": 430, "reflectance_percent": 43}, "interband_ε2": {"0.5 eV": 82, "0.75 eV": 33, "1 eV": 16, "1.25 eV": 16, "1.5 eV": 17, "2 eV": 19, "3 eV": 14, "5 eV": 13}, "plasmonic_quality_−ε1/ε2_at_633_nm": 0.15, "colour_CIELAB": {"L*": 78, "a*": 1, "b*": 9, "C*": 9}, "sunlight_absorbed_by_an_opaque_piece_percent": 39, "daylight_through_a_10_nm_film_percent": 26, "width_of_hyperbolic_range_eV": 0.0, "absorption_of_a_small_sphere_in_water_um2_per_um3": {"400 to 700 nm": 15, "700 to 1350 nm": 6.0}, "mean_interband_ε2_from_800_to_2500_nm": 28}, "ground_state": {"method": "r²SCAN", "program": "dft", "energy_above_hull_meV_per_atom": 86, "magnetic_order": "none"}, "notes_on_the_results": {"notes": ["The free electrons' plasma energy is 6.43 eV (6.6 across c and 6.0 along c). The plasmon is given for light polarised across c, where the crystal conducts best. That polarisation's ε₁ first rises through zero at 2.64 eV, but with an ε₂ of 12 that is too damped to count as a plasmon. The lowest zero that is sharp, or has little loss, is the plasmon at 15.32 eV.", "Up to 8 eV, the mean ε₂ of the transitions between bands has local peaks of 22 at 1.8 eV and 17 at 4.3 eV. For light polarised across c, the ε₂ of the transitions between bands is already over 1 at 0.3 eV, the lowest energy that is looked at, so no onset is given. A clear window, in which it stays under 1 just above the plasmon, is looked for only where the plasmon lies under 5 eV.", "At 633 nm, by axis, ε is −8.4 + 21i across c and 7.2 + 20i along c. Depending on the polarisation, it reflects 63% across c and 50% along c, a contrast of 14 points by the unrounded values.", "The absorption of a small sphere of it in water has no strong, clear peak between 0.5 and 5 eV, but rises to 40 μm² per μm³ by 5 eV. The sphere's plasmon needs ε₁ near −3.5 and a small ε₂.", "From 1.41 eV to 2.64 eV, ε₁ is negative for one polarisation and positive for another, and that is the widest of several such stretches. But to count as hyperbolic it has to be larger in size than ε₂ in both, and no such range is 0.05 eV wide. Within that stretch it comes nearest at 1.93 eV, where ε is −8.2 + 22i across c and 7.3 + 20i along c."]}, "run_times": {"this_property": ["r²SCAN single point with independent-particle optics (4 atoms, 968 k-points, 484-point k-mesh for the optics, 84 bands, k·p interpolation between the k-points): 44 s on 4 vCPUs (AMD EPYC)."]}}